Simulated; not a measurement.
{"formula": "NaLiHfCl6", "space_group": "P-31c", "property": "band gap", "method": {"name": "HSE06, without phonons or spin–orbit coupling, but for the values that name the coupling", "program": "dft"}, "notes": ["HSE06's band edges were sought on its k-mesh, at points where the ground state's bands lie at or near their edges, and where its own levels pointed to a narrower gap. So a place that symmetry doesn't fix is usually taken from those bands, and is only rough.", "The change that spin–orbit coupling makes to the gap is from HSE06 made self-consistent with it.", "Coordinates of k are in the reciprocal axes of the conventional cell."], "values": {"band_gap_eV": 5.53, "gap_type": "indirect", "valence_top_at": "near k = (0.19, 0, 0)", "conduction_bottom_at": "L", "least_direct_gap_eV": 5.57, "least_direct_gap_at": "M", "band_gap_with_spin_orbit_eV": 5.47, "least_direct_gap_with_spin_orbit_eV": 5.52}, "structure": {"cell": {"a": 6.391, "c": 11.994}, "sites": [["Na", "2b", 0, 0, 0], ["Li", "2c", "1/3", "2/3", 0.25], ["Hf", "2d", "2/3", "1/3", 0.25], ["Cl", "12i", 0.0099, 0.3615, 0.6328]], "relaxed_in": "r²SCAN+rVV10", "starting_structure": "a calculated one from the Alexandria database"}, "ground_state": {"method": "r²SCAN+rVV10", "program": "dft", "energy_above_hull_meV_per_atom": 0, "band_gap_eV": 4.59, "band_gap_with_spin_orbit_eV": 4.53, "magnetic_order": "none"}, "notes_on_the_results": {"on_the_method": {"known_error": "In our tests on ten ionic halides to which it gave 4 to 6 eV, HSE06 was 1.1 to 2.6 eV narrower than the measured band gap."}}, "run_times": {"this_property": ["HSE06 single point with band energies, 2 runs (18 atoms): 21 s (12 k-points, bands at 3 k-points) and 30 s (18 k-points, bands at 4 k-points) on 16 vCPUs (AMD EPYC).", "HSE06+SOC single point with band energies (18 atoms, 12 k-points, bands at 3 k-points): 90 s on 32 vCPUs (AMD EPYC).", "Together these used 62 vCPU-minutes."]}}